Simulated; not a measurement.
{"formula": "Ag2Al2Te3S", "space_group": "C2", "property": "phonon spectrum", "method": {"name": "harmonic phonons by finite displacements in r²SCAN+rVV10", "program": "The DFT code for the forces and phonopy 4.13 for the dynamical matrices, with our own scripts for the force constants, their interpolation and the sums", "known_error": "In our tests of r²SCAN on insulators without moments, the highest optical frequency at Γ, without any longitudinal shift, was typically 1.3% from the measured one (91 crystals) and the entropy at 298 K 1.2% (62), with nine in ten within about 6 and 4%, but one soft polar mode was 30% too low. Those tests had phonopy's usual interpolation, and not this one, which hasn't been tested against measurement. It's least sure for the softest sound waves, which it can make too stiff or too soft, and so for the displacements, above all in layers, chains or molecules."}, "notes": ["The force constants are from frozen waves at 6 distinct wavevectors, on a superlattice that is at least 12 Å across. One further wave was calculated apart, and the interpolation doesn't use it.", "The LO–TO splitting is from Born charges and ε∞ found by perturbation theory with r²SCAN.", "The optical frequencies at Γ are without the shift of the longitudinal modes.", "The sums over the modes are given whether or not the crystal survives to each temperature, and leave out anharmonicity and thermal expansion.", "An instability between the calculated wavevectors could be missed, as could a weak one to a uniform strain.", "The Debye temperature is that of a Debye spectrum with the same mean frequency, and can lie far from the usual one, which rests on the sound waves.", "Wavevectors q are in the reciprocal axes of the conventional cell.", "The values leave out spin–orbit coupling.", "The remaining notes are on the crystal's structure and ground state.", "r²SCAN+rVV10 puts Cu's and Ag's filled d levels too high, so such a compound's gap is typically 0.6 to 1.1 eV too narrow, and can close."], "values": {"has_imaginary_modes": false, "highest_frequency_cm-1": 434, "optical_frequencies_at_gamma_cm-1": [26, 34, 56, 60, 80, 86, 120, 121, 126, 134, 135, 137, 200, 214, 216, 290, 304, 319, 325, 388, 405], "highest_longitudinal_frequency_at_gamma_cm-1": 434, "frequencies_at_zone_boundary_cm-1": {"q = (1, 0, 0)": [27, 31, 42, 43, 48, 50, 67, 74, 102, 118, 119, 121, 121, 135, 141, 181, 216, 220, 297, 304, 321, 348, 398, 420], "q = (1, 0, 1/2)": [28, 35, 38, 52, 56, 61, 70, 78, 105, 108, 115, 124, 129, 132, 143, 180, 216, 222, 291, 300, 315, 343, 389, 425], "q = (1/2, 1/2, 0)": [29, 34, 41, 47, 54, 62, 68, 85, 98, 111, 113, 117, 124, 137, 140, 191, 215, 218, 290, 314, 320, 331, 398, 411], "q = (1/2, 1/2, 1/2)": [30, 31, 36, 40, 45, 47, 71, 78, 105, 109, 119, 126, 131, 134, 137, 195, 213, 221, 295, 312, 323, 333, 393, 414], "q = (0, 0, 1/2)": [32, 36, 41, 43, 55, 60, 79, 83, 92, 103, 114, 116, 122, 141, 143, 200, 214, 215, 301, 308, 309, 345, 387, 413]}, "dispersion_cm-1": {"(ζ, 0, 0)": {"ζ = 0": [0, 0, 0, 26, 34, 56, 60, 80, 86, 120, 121, 127, 135, 135, 137, 201, 214, 218, 304, 307, 319, 325, 388, 420], "ζ = 1/4": [14, 15, 24, 29, 35, 55, 60, 78, 86, 118, 121, 126, 134, 136, 137, 198, 214, 218, 303, 306, 319, 329, 389, 420], "ζ = 1/2*": [22, 25, 34, 35, 42, 54, 66, 74, 86, 117, 121, 124, 132, 136, 139, 190, 216, 219, 299, 305, 320, 338, 393, 420], "ζ = 3/4*": [26, 30, 40, 42, 44, 52, 70, 73, 93, 117, 120, 122, 127, 135, 140, 184, 216, 220, 297, 304, 321, 345, 396, 420], "ζ = 1": [27, 31, 42, 43, 48, 50, 67, 74, 102, 118, 119, 121, 121, 135, 141, 181, 216, 220, 297, 304, 321, 348, 398, 420]}, "(0, ζ, 0)": {"ζ = 0": [0, 0, 0, 27, 34, 56, 60, 80, 86, 120, 122, 126, 134, 135, 139, 200, 214, 216, 290, 310, 325, 330, 401, 405], "ζ = 1/4*": [23, 26, 29, 41, 47, 58, 62, 76, 86, 115, 119, 122, 132, 137, 140, 198, 215, 216, 289, 311, 324, 329, 401, 406], "ζ = 1/2*": [33, 33, 38, 47, 56, 62, 69, 86, 90, 113, 114, 117, 125, 139, 139, 191, 216, 218, 291, 313, 319, 332, 400, 409], "ζ = 3/4*": [30, 37, 41, 48, 49, 51, 70, 79, 104, 117, 117, 119, 121, 136, 138, 184, 216, 220, 297, 308, 317, 342, 399, 415], "ζ = 1": [27, 31, 42, 43, 48, 50, 67, 74, 102, 118, 119, 121, 121, 135, 141, 181, 216, 220, 297, 304, 321, 348, 398, 420]}, "(0, 0, ζ)": {"ζ = 0": [0, 0, 0, 26, 34, 56, 60, 80, 87, 121, 121, 126, 134, 135, 137, 200, 214, 219, 302, 304, 319, 338, 388, 410], "ζ = 1/8*": [13, 16, 24, 32, 35, 56, 61, 80, 86, 119, 120, 124, 132, 137, 138, 200, 214, 218, 302, 304, 318, 339, 388, 410], "ζ = 1/4*": [24, 27, 34, 38, 49, 58, 65, 80, 84, 115, 118, 121, 128, 138, 141, 201, 214, 217, 303, 303, 316, 341, 387, 412], "ζ = 3/8*": [30, 35, 36, 43, 54, 60, 78, 80, 85, 109, 115, 118, 124, 140, 142, 201, 214, 216, 302, 305, 313, 343, 387, 413], "ζ = 1/2": [32, 36, 41, 43, 55, 60, 79, 83, 92, 103, 114, 116, 122, 141, 143, 200, 214, 215, 301, 308, 309, 345, 387, 413]}}, "density_of_states": {"bin_width_cm-1": 25, "percent_of_modes": [1, 18, 10, 7, 15, 12, 0, 4, 8, 0, 0, 4, 8, 4, 0, 4, 4, 0]}, "mean_frequency_cm-1": 164, "mean_frequency_by_element_cm-1": {"Ag": 75, "Al": 291, "Te": 111, "S": 249}, "debye_temperature_of_the_mean_frequency_K": 315, "widest_gap_cm-1": 67, "branch_groups": [{"branches": 15, "range_cm-1": [0, 143], "kinetic_energy_percent": {"Te": 53, "Ag": 39}}, {"branches": 1, "range_cm-1": [180, 201], "kinetic_energy_percent": {"Te": 35, "S": 33, "Al": 31}}, {"branches": 2, "range_cm-1": [213, 222], "kinetic_energy_percent": {"S": 73, "Al": 11}}, {"branches": 4, "range_cm-1": [289, 348], "kinetic_energy_percent": {"Al": 87, "Te": 12}}, {"branches": 2, "range_cm-1": [387, 434], "kinetic_energy_percent": {"Al": 59, "S": 40}}], "zero_point_energy_meV_per_atom": 30.5, "vibrational_free_energy_meV_per_atom": {"50 K": 29, "100 K": 22, "200 K": -3, "298 K": -38, "600 K": -190, "1000 K": -450}, "vibrational_entropy_J_per_K_mol_atoms": {"50 K": 7.8, "100 K": 17.0, "200 K": 30.2, "298 K": 39.2, "600 K": 55.9, "1000 K": 68.5}, "isochoric_heat_capacity_J_per_K_mol_atoms": {"50 K": 10.2, "100 K": 16.3, "200 K": 21.5, "298 K": 23.2, "600 K": 24.5, "1000 K": 24.8}, "isochoric_specific_heat_at_298_K_J_per_g_K": 0.271, "mean_on_site_force_constant_N_per_m": {"Ag": 48, "Al": 150, "Te": 124, "S": 139}, "rms_displacement_along_one_axis_at_298_K_Å": {"Ag": 0.173, "Al": 0.115, "Te": 0.121, "S": 0.12}, "rms_displacement_along_one_axis_at_0_K_Å": {"Ag": 0.054, "Al": 0.055, "Te": 0.042, "S": 0.054}, "rms_displacement_by_axis_at_298_K_Å": {"Ag": {"a": 0.175, "b": 0.163, "c": 0.18}, "Al": {"a": 0.11, "b": 0.117, "c": 0.115}, "Te": {"a": 0.128, "b": 0.12, "c": 0.116}, "S": {"a": 0.106, "b": 0.119, "c": 0.12}}}, "structure": {"cell": {"a": 12.931, "b": 6.252, "c": 6.12, "beta": 116.75}, "sites": [["Ag", "4c", 0.1121, 0, 0.8313], ["Al", "4c", 0.1183, 0.4647, 0.3849], ["Te", "2a", 0, 0.7032, 0], ["Te", "4c", 0.2476, 0.2207, 0.2635], ["S", "2b", 0, 0.2751, 0.5]], "relaxed_in": "r²SCAN+rVV10", "starting_structure": "a calculated one, made by putting other elements into a structure from the Materials Project or the Crystallography Open Database and relaxing it with the learned potential PET-OMat"}, "ground_state": {"method": "r²SCAN+rVV10", "program": "dft", "energy_above_hull_meV_per_atom": 37, "magnetic_order": "none"}, "notes_on_the_results": {"notes": ["For the interpolation, each force constant, apart from the dipoles' part, which is summed by Ewald's method, is shared among its pair's periodic images, with weights that fall as the seventh power of their distance, and the shares are then adjusted to meet Born and Huang's conditions of rotational invariance and zero stress. That leaves the modes at the superlattice's own wavevectors as they were calculated.", "Calculated apart, the lowest mode is 14 cm⁻¹ at q = (1/4, 0, 0), where the interpolation gives 13.", "The zone's boundary is listed only where a wave doubles the cell. The softest mode there has 61% of its kinetic energy on Ag and 38% on Te. Ag moves furthest.", "The dispersion's lines are in the reciprocal axes of the conventional cell, and run from Γ up to the wave that doubles the primitive cell. A point with * is interpolated, which is least sure for the lowest branches, and can make a real mode imaginary, or an imaginary one real. At ζ = 0 the longitudinal modes have their shift for that direction."]}, "run_times": {"this_property": ["r²SCAN+rVV10 single point, 2 runs (8 atoms): 32 s (200 k-points) and 36 s (128 k-points) on 4 vCPUs (AMD EPYC).", "r²SCAN+rVV10 single point, 125 runs: from 10 s (8 atoms, 128 k-points) to 3.4 min (64 atoms, 25 k-points) on 16 vCPUs (AMD EPYC), summing to 61 min.", "r²SCAN DFPT permittivity and Born charges with their ground state (8 atoms, 72 k-points, further k-points of its own for the field's response): 35 s on 16 vCPUs (AMD EPYC).", "phonopy, phonon spectrum and thermal properties from given force constants (8 atoms): 3 s on 4 vCPUs (AMD EPYC).", "phonopy, phonon spectrum and thermal properties from given force constants (8 atoms): 17 s on 1 vCPU (Intel Xeon).", "phonopy, phonon density of states from given force constants (8 atoms): 7 s on 1 vCPU (Intel Xeon).", "phonopy, phonon dispersion from given force constants (8 atoms): 1 s on 1 vCPU (Intel Xeon).", "Together these used 17 vCPU-hours."]}}